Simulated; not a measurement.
{"formula": "BaIn2Te2Se2", "space_group": "Cccm", "property": "dielectric response", "method": {"name": "r²SCAN perturbation theory for the field, and r²SCAN+rVV10 finite displacements for the vibrations, at 0 K", "program": "dft", "known_error": "In our tests against measurements, in r²SCAN, electronic permittivities of main-group and closed-shell compounds were typically 4% too high (65 crystals), and static ones under 20 were 4% off (85, mostly measured at room temperature)."}, "notes": ["The indices and the reflectance, at normal incidence, hold well below the gap and above the vibrations, and the polarisability is by Clausius and Mossotti's relation. A single permittivity is a mean over directions, and the single index and the reflectance follow from the mean electronic permittivity. The principal indices are listed lowest first, and the birefringence is their spread.", "Tensors have x along a and y in the plane of a and b, and a Born tensor is that of the atom at its site's listed position, with a row for each direction of the field.", "The listed frequencies are harmonic, at Γ and transverse, with each degenerate set given once. Stability away from Γ wasn't calculated.", "The values leave out spin–orbit coupling.", "The remaining notes are on the crystal's structure and ground state.", "The gap in r²SCAN+rVV10 is typically 20 to 30% too narrow, by our tests.", "With spin–orbit coupling a gap in r²SCAN+rVV10 is usually too narrow, so it needn't be nearer the real one than the gap without."], "structure": {"cell": {"a": 7.017, "b": 11.779, "c": 11.765}, "sites": [["Ba", "4a", 0, 0, 0.25], ["In", "8l", 0.009, 0.2682, 0], ["Te", "8k", 0.25, 0.25, 0.3194], ["Se", "8l", 0.2217, 0.081, 0]], "relaxed_in": "r²SCAN+rVV10", "starting_structure": "a calculated one, made by putting other elements into a structure from the Materials Project or the Crystallography Open Database and relaxing it with the learned potential PET-OMat"}, "values": {"static_permittivity": 10.6, "electronic_permittivity": 6.57, "ionic_permittivity": 4.05, "refractive_index": 2.56, "principal_refractive_indices": [2.307, 2.557, 2.8], "birefringence": 0.493, "reflectance_below_the_gap": 0.192, "electronic_polarisability_Å3_per_formula_unit": 37.7, "static_permittivity_tensor": [[12.5, 0, 0], [0, 8.34, 0], [0, 0, 11.0]], "electronic_permittivity_tensor": [[7.84, 0, 0], [0, 5.32, 0], [0, 0, 6.54]], "born_charges_e": [{"site": "Ba", "mean": 2.7, "tensor": [[2.01, 0, 0], [0, 3.15, 0], [0, 0, 2.95]]}, {"site": "In", "mean": 2.78, "tensor": [[3.8, 0.25, 0], [0.03, 1.95, 0], [0, 0, 2.58]]}, {"site": "Te", "mean": -1.88, "tensor": [[-2.09, -0.29, 0], [-0.37, -1.42, 0], [0, 0, -2.12]]}, {"site": "Se", "mean": -2.25, "tensor": [[-2.71, -0.16, 0], [-0.29, -2.1, 0], [0, 0, -1.93]]}], "infrared_active_frequencies_cm-1": [35, 41, 50, 64, 66, 101, 109, 110, 132, 140, 163, 164, 167, 204, 205], "permittivity_that_each_adds": [0.12, 0.13, 0.14, 0.15, 0.06, 0.05, 0.91, 0.35, 0.12, 0.17, 0.91, 0.07, 0.42, 0.22, 0.22], "other_optical_frequencies_cm-1": [29, 36, 43, 52, 54, 58, 63, 83, 89, 93, 97, 103, 104, 105, 116, 145, 151, 157, 159, 166, 167, 185, 223, 224], "highest_polar_longitudinal_frequency_cm-1": 220}, "ground_state": {"method": "r²SCAN+rVV10", "program": "dft", "energy_above_hull_meV_per_atom": 17, "magnetic_order": "none"}, "notes_on_the_results": {"notes": ["Of the 4.05 that the ions add to the mean permittivity, 0.91 comes from the vibration at 109 cm⁻¹ (kinetic energy 72% Se and 23% Ba), 0.91 from that at 163 cm⁻¹ (52% Se and 45% In) and 0.42 from that at 167 cm⁻¹ (53% In and 47% Te). The lowest vibration that adds 0.1 or more is at 35 cm⁻¹ (41% Te, 22% In, 19% Ba and 18% Se), and adds 0.12. The polar vibrations' mean frequency, weighted by what each adds and taken over inverse squares, is 93 cm⁻¹.", "The lowest optical vibration's kinetic energy is 45% Te and 44% Ba, and the highest one's 47% In and 46% Se.", "The structure's symmetry forbids piezoelectricity."]}, "run_times": {"this_property": ["r²SCAN+rVV10 finite-difference Γ-point phonons with their ground state (14 atoms, 32 k-points): 69 s on 16 vCPUs (AMD EPYC).", "r²SCAN DFPT permittivity and Born charges with their ground state (14 atoms, 32 k-points, further k-points of its own for the field's response): 63 s on 16 vCPUs (AMD EPYC).", "Together these used 35 vCPU-minutes."]}}